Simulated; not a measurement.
{"formula": "MnNi6Zn", "space_group": "P4/mmm", "property": "magnetic moments under pressure", "method": {"name": "r²SCAN, from cells of slightly less and more volume with the shape and atoms relaxed, at 0 K", "program": "dft", "known_error": "In our tests of r²SCAN on three strongly magnetic metals, the net moment's fall with pressure was within 12% of the measured one in two of them, but three times too small in YFe₂, and in 29 crystals whose d ln m/d ln V was 1 or more, another meta-GGA found no magnetic order in half, and typically differed by a factor of two in the rest."}, "notes": ["The remaining notes are on the crystal's structure and ground state.", "r²SCAN can give a metal moments that are too large, or that the real one lacks, and can choose the wrong order."], "values": {"log_moment_slope_with_log_volume": 0.69, "hydrostatic_bulk_modulus_GPa": 191}, "structure": {"cell": {"a": 5.014, "c": 3.519}, "sites": [["Mn", "1a", 0, 0, 0], ["Ni", "2f", 0, 0.5, 0], ["Ni", "4k", 0.2507, 0.2507, 0.5], ["Zn", "1c", 0.5, 0.5, 0]], "relaxed_in": "r²SCAN", "starting_structure": "a calculated one from the Alexandria database"}, "ground_state": {"method": "r²SCAN", "program": "dft", "energy_above_hull_meV_per_atom": 14, "magnetic_order": "ferromagnetic"}, "notes_on_the_results": {"notes": ["With 2% less and more volume (steps of 0.02 in ln V), and the shape and atoms relaxed, in the same magnetic order, the pressure changes by +4.01 and −3.63 GPa, which is a bulk modulus of 191 GPa. Each 1% of volume changes a by 0.33% and c by 0.35%.", "The integral of the spin density's size, which is 1.00 μB per atom, changes by −1.38% when squeezed and by +1.39% when stretched, so d ln m/d ln V is 0.69. The net moment changes by −0.078 and +0.079 μB per formula unit."]}, "run_times": {"this_property": ["r²SCAN relaxation in a fixed cell, 7 runs (8 atoms, 980 k-points, spin-polarised): from 13 s (1 step) to 19 s (3 steps) on 16 vCPUs (AMD EPYC), summing to 1.9 min."]}}